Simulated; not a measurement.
{"formula": "SrIrAl2", "space_group": "R3m", "property": "electric field gradients and quadrupole couplings", "method": {"name": "r²SCAN", "program": "dft", "known_error": "These runs use's own PAW data, which differ from the ground state's."}, "notes": ["The gradients are for atoms at rest. Vzz is the tensor's principal value of largest size. A coupling is the size of eQVzz/h, for the isotope's tabulated quadrupole moment Q (Stone, IAEA, INDC(NDS)-0833, 2021). A site's number counts its element's sites in the structure's order.", "Spin–orbit coupling is left out, which can move the gradients at and beside Ir. In our tests it moved some heavy elements' by next to nothing, and Bi's in Bi₂Se₃ by over half."], "caution": "Some of these results are doubtful; see the notes after them.", "structure": {"cell": {"a": 4.338, "c": 17.111}, "sites": [["Sr", "3a", 0, 0, 0], ["Ir", "3a", 0, 0, 0.1829], ["Al", "3a", 0, 0, 0.5265], ["Al", "3a", 0, 0, 0.8119]], "relaxed_in": "r²SCAN", "starting_structure": "a calculated one from the Alexandria database"}, "values": {"sites": {"Sr": {"Vzz_1e21_V_per_m2": -10.5, "asymmetry": 0.0, "isotope": "87Sr", "quadrupole_coupling_size_MHz": 77.7, "highest_NQR_line_MHz": 13.0}, "Ir": {"Vzz_1e21_V_per_m2": 24.3, "asymmetry": 0.0, "Vzz_axis": "along c", "isotope": "191Ir", "quadrupole_coupling_size_MHz": 479, "highest_NQR_line_MHz": 240}, "Al1": {"Vzz_1e21_V_per_m2": 5.76, "asymmetry": 0.0, "isotope": "27Al", "quadrupole_coupling_size_MHz": 20.4, "highest_NQR_line_MHz": 6.12}, "Al2": {"Vzz_1e21_V_per_m2": 3.97, "asymmetry": 0.0, "isotope": "27Al", "quadrupole_coupling_size_MHz": 14.1, "highest_NQR_line_MHz": 4.22}}}, "ground_state": {"method": "r²SCAN", "program": "dft", "energy_above_hull_meV_per_atom": 46, "magnetic_order": "none"}, "notes_on_the_results": {"notes": ["By Löwdin's projections in the DFT code, Ir's d orbitals hold 8.25 electrons, and dxy + dx²−y² − (dxz + dyz)/2 − dz² is −0.13, with z along the axis of Vzz. These counts move charge from anions to cations, so they compare only between sites with like neighbours, and to about 0.03 electron. A positive imbalance makes Vzz more positive, but uneven p orbitals, which aren't counted, often outweigh it.", "The gradient at Ir is less sure than the known error says.", "At Sr, Al1 and Al2, a coarser mesh of k-points may change the gradient by up to a quarter, or by 0.04 × 10²¹ V/m² where it is small.", "The remaining notes are on the crystal's structure and ground state.", "The crystal lies 46 meV per atom above another structure of this formula, one built by analogy with a form of SrIrIn₂, in space group Cmcm."]}, "run_times": {"this_property": ["r²SCAN single point with electric field gradients (4 atoms, 12,800 k-points): 3.4 min on 4 vCPUs (Intel Xeon).", "r²SCAN single point with electric field gradients on a coarser k-mesh as a check (4 atoms, 5,324 k-points): 25 s on 4 vCPUs (Intel Xeon).", "r²SCAN single point (4 atoms, 2,560 k-points): 15 s on 4 vCPUs (AMD EPYC).", "Together these used 16 vCPU-minutes."]}}